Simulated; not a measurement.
{"formula": "Co5NiPt6", "space_group": "Immm", "property": "plasma frequency and Fermi velocity", "method": {"name": "r²SCAN", "program": "The DFT code and BoltzTraP2 26.3.1", "known_error": "In our tests on 28 metals, its plasma frequencies missed the measured ones by 13% in the median and were mostly too high, most of all in the magnets Fe and FeSn, at 1.7 and 2.6 times the measured."}, "notes": ["BoltzTraP2 interpolated the bands from 12423 irreducible k-points. The sums over the Fermi surface are at 300 K, without spin–orbit coupling. The plasma frequency is Drude's, unscreened. All electrons are taken to have one mean free path λ, which isn't calculated. Correlations that make electrons heavier are left out.", "These are the figures of the magnetic order that is given, and can change much with that order.", "The remaining notes are on the crystal's structure and ground state.", "r²SCAN puts the magnetic metals Cr, Fe and Co too low in energy beside many of their compounds, so one that has been made can seem unstable, most of all where that element is among its competing phases.", "r²SCAN can give a metal moments that are too large, or that the real one lacks, and can choose the wrong order."], "values": {"plasma_frequency_eV": 6.0, "rms_fermi_velocity_1e5_m_per_s": 5.01, "resistivity_times_mean_free_path_1e-16_ohm_m2": 9.4, "lowest_plasma_frequency_eV": 5.34, "highest_plasma_frequency_eV": 6.33, "resistivity_times_mean_free_path_along_best_axis_1e-16_ohm_m2": 8.27, "resistivity_times_mean_free_path_along_worst_axis_1e-16_ohm_m2": 12.6, "spin_polarisation_of_current_percent": 65}, "structure": {"cell": {"a": 3.824, "b": 7.408, "c": 11.318}, "sites": [["Co", "2a", 0, 0, 0], ["Co", "4i", 0, 0, 0.3309], ["Co", "4j", 0.5, 0, 0.1663], ["Ni", "2d", 0.5, 0, 0.5], ["Pt", "4h", 0, 0.2484, 0.5], ["Pt", "8l", 0, 0.2507, 0.1667]], "relaxed_in": "r²SCAN", "starting_structure": "a calculated one from the Alexandria database"}, "ground_state": {"method": "r²SCAN", "program": "dft", "energy_above_hull_meV_per_atom": 3, "magnetic_order": "ferromagnetic"}, "notes_on_the_results": {"notes": ["The plasma frequency is 6.33 eV along c, 6.28 along a and 5.34 along b, with a root mean square of 6.00.", "The resistivity times λ is 8.27 × 10⁻¹⁶ Ω m² along c, 8.42 along a and 12.6 along b, with a harmonic mean of 9.40.", "The mean plasma frequency is 5.44 eV for the majority spin and 2.52 eV for the minority spin, which add in squares. In these sums the two spins have 0.15 and 0.59 states per eV and atom, with root-mean-square velocities of 10.2 and 2.36 × 10⁵ m/s. With one relaxation time, the current's spin polarisation is 65%, in favour of the majority spin."]}, "run_times": {"this_property": ["r²SCAN single point with band energies, 67 runs (12 atoms, 648 k-points, spin-polarised): from 26 s (bands at 319 k-points) to 2.0 min (bands at 320 k-points) on 16 vCPUs, summing to 67 min.", "BoltzTraP2, band interpolation and Boltzmann transport, 4 runs (12 atoms, 20 bands): from 21 s (78 irreducible k-points) to 41 s (1,513 irreducible k-points) on 4 vCPUs (AMD EPYC), summing to 2.1 min.", "BoltzTraP2, band interpolation and Boltzmann transport, 2 runs (12 atoms, 21 bands): 91 s (4,246 irreducible k-points) and 10 min (12,423 irreducible k-points) on 32 vCPUs.", "Together these used 24 vCPU-hours."]}}